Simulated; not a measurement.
{"formula": "ZnIn2SeS3", "space_group": "P1", "property": "refractive index and optical absorption", "method": {"name": "r²SCAN+rVV10 by independent particles, moved to HSE06's gap, without excitons, local fields, phonons or spin–orbit coupling", "program": "dft", "known_error": "In our tests on 54 crystals with direct gaps over 1.2 eV, it missed the refractive index measured below the gap by 3% on average, while Abbe numbers were about a quarter too high, and absorption near the edge was often only half the measured."}, "notes": ["The onsets share the error of HSE06's gap. In our tests on 150 semiconductors to which it gave 1 to 4 eV, HSE06 missed the measured gap by 0.3 eV on average, and was up to about 1 eV too narrow in ionic ones.", "The remaining notes are on the crystal's structure and ground state.", "The gap in r²SCAN+rVV10 is typically 20 to 30% too narrow, by our tests."], "structure": {"cell": {"a": 5.517, "b": 5.527, "c": 6.79, "alpha": 113.39, "beta": 113.33, "gamma": 90.5}, "sites": [["Zn", "1a", 0, 0, 0], ["In", "1a", 0.5049, 0.492, 0.9967], ["In", "1a", 0.7464, 0.2371, 0.4915], ["Se", "1a", 0.1351, 0.6498, 0.7246], ["S", "1a", 0.3532, 0.3751, 0.2514], ["S", "1a", 0.6205, 0.0905, 0.744], ["S", "1a", 0.9047, 0.8644, 0.2512]], "relaxed_in": "r²SCAN+rVV10", "starting_structure": "a calculated one from the Open Quantum Materials Database"}, "values": {"refractive_index_at_long_wavelengths": 2.43, "electronic_permittivity": 5.9, "refractive_index_at_589_nm": 2.61, "refractive_index_at_589_nm_by_polarisation": {"at 50° from c": 2.58, "at 38° from a": 2.61, "at 40° from c": 2.64}, "birefringence_at_long_wavelengths": 0.033, "birefringence_at_589_nm": 0.057, "abbe_number": null, "onset_of_direct_absorption_at_1_per_μm_eV": 2.47, "onset_above_band_gap_eV": 0.1, "onset_of_direct_absorption_at_10_per_μm_eV": 3.45, "direct_absorption_at_589_nm_per_μm": 0, "efficiency_of_an_ideal_solar_cell_0.5_μm_thick_by_direct_absorption_percent": 13.0}, "ground_state": {"method": "r²SCAN+rVV10", "program": "dft", "energy_above_hull_meV_per_atom": 25, "magnetic_order": "none"}, "notes_on_the_results": {"notes": ["Every transition is moved up by 0.56 eV, which makes the least direct gap 2.37 eV, as in HSE06. That is also its band gap.", "The transition across r²SCAN+rVV10's least direct gap, at Γ, is allowed: its Kane energy 2|p|²/m is 2.89 eV, as a mean over polarisations. Another strong transition lies only 0.12 eV higher, and isn't counted.", "Some polarisation reaches 1 per μm at 2.38 eV, and at 2.58 eV all of them do, a spread of 0.19 eV. The first polarisation lies at 32° from c and the last at 59° from c, 90° apart.", "Up to 9 eV, the mean ε₂, smoothed, has a peak of 10 at 6.4 eV.", "The mean index rises by 0.2218 from 656 to 486 nm, for an Abbe number of 7.3, which doesn't count, since the crystal absorbs at or near those wavelengths.", "Sunlight (AM1.5G) offers 7.9 mA/cm² above the band gap of 2.37 eV, of which a film 500 nm thick on a mirror, with no reflection at its front, absorbs 6.9. With only the radiative loss of a perfect absorber with that gap, a film's efficiency would be 13.0%."]}, "run_times": {"this_property": ["HSE06 single point (7 atoms, 4×4×4 k-mesh): 14 s on 16 vCPUs (AMD EPYC).", "r²SCAN+rVV10 single point with independent-particle optics, 2 runs (7 atoms, 100 k-points): 43 s (1 k-point for the optics, 13 empty bands) and 8.2 min (32 empty bands) on 4 vCPUs (AMD EPYC).", "Together these used 39 vCPU-minutes."]}}